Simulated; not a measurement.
{"material": "rutile TiO₂ with 1 Pb for Ti and 2 Ta for Ti in 16 formula units, in the lowest arrangement found, stress-free", "wanted": "its permittivity, soft modes and gap, as a capacitor's dielectric", "series": ["rutile TiO₂ with 1 M for Ti and 2 Ta for Ti in 16 formula units, in the lowest arrangement found, stress-free: M changes", "rutile TiO₂ with 1 Pb for Ti in 16 formula units, made neutral, in the lowest arrangement found, stress-free: what makes it neutral changes", "rutile TiO₂ with n times 1 Pb for Ti and 2 Ta for Ti, in the lowest arrangement found, stress-free: the share changes", "rutile TiO₂ with 1 Pb for Ti and 2 M for Ti in 16 formula units, in the lowest arrangement found, stress-free: M changes"], "method": "Plane-wave PAW DFT in VASP 6.6.1 (a patched build, r10), at 0 K and without spin, in a neutral periodic cell, Ti₁₃PbTa₂O₃₂. It has a cutoff of 600 eV, mostly the GW potentials, a correction for Pulay stress, and 8 k-points, moved a quarter of a step off Γ. The learned potential PET-MAD relaxed all 27 distinct arrangements of the added and missing atoms. It then searched for distortions from 201 shaken starts, and PBEsol relaxed its lowest 6 minima and went on from the lowest. The arrangements had two searches, of which the second and longer favoured symmetric ones, and replaced the first only if PBEsol put it 3 meV per formula unit lower. As the cell repeats, its added Ta and Pb atoms form endless rows of sites under 4.7 Å apart. Each functional relaxed the atoms and the lattice itself, and went on downhill wherever a vibration at Γ was unstable, alone or with a strain, whose stiffness was taken from the learned potential. So only distortions with this cell's period were tried. Force constants are by central differences: along all 141 directions in PBEsol, and along the soft and polar ones (23 in r²SCAN+rVV10 and 51 in the LDA) in the others, with PBEsol's between the rest. Optical permittivities and Born charges are by perturbation theory, which VASP doesn't have for meta-GGAs. So each permittivity that is labelled r²SCAN+rVV10 has that functional's structure and forces, but PBEsol's optical part and Born charges on that structure. For fields of 1 MV/cm, the atoms are relaxed at fixed strain under the field's forces on their zero-field Born charges, with the symmetry that the field leaves. Gaps are on a finer mesh through Γ. A hybrid's is for the r²SCAN+rVV10 structure, as PBEsol's gap there plus the hybrid's change from it on a coarse mesh. The dielectric-dependent hybrid is PBE0 with its share of exact exchange set to 1 over PBEsol's mean optical permittivity there.", "definitions": "Permittivities are relative and at fixed strain, for one domain with classical ions at 0 K, and have no part from moving walls, hopping defects or carriers. a, b and c are the conventional axes of the ideal rutile structure, as this cell deforms them. Where it shears them, values along a, b and c are along the three perpendicular directions that lie nearest to them. A mean is a third of the trace. A numerical range is for every force constant being 0.1 eV/Å² stiffer or softer, and a permittivity is given as over a value where a direction that carries a dipole is too flat to resolve. The permittivity between two fields is the change in electric displacement over the change in field, each applied to the relaxed cell. An axis's soft mode is the lowest transverse vibration that gives at least a tenth of the ions' permittivity along it, or else the one that gives most. Where several give about a tenth, a slight change in the forces can change which that is. A negative frequency is an imaginary one. A polar distortion is one that allows a polarisation which the ions on their ideal sites wouldn't, and may be only a dopant's off-centring. Shifts are from the nearest ideal sites, less the anions' mean shift. Their polarisation has no part from the electrons, and includes that of the atoms that move around a dopant or vacancy, which isn't ferroelectricity. Space groups hold within 0.012 Å, and coordinations are Hoppe's effective ones. A cell's framework is the bonds of the cations on Ti's sites, up to 1.3 times each one's mean length. The cell counts as its phase while it keeps most of the ideal framework's bonds, gains few others, and keeps roughly its shape, so it may be tilted, distorted, or rebuilt around a dopant.", "known_errors": ["Against measurements, where the first method is judged by marks that were set beforehand. In these checks alone, a cell with any polar distortion counts as having a 1/ε of 0, since none of the measured crystals is ferroelectric.", "1/ε of rutile, anatase, SnO₂ and GeO₂ at room temperature, in r²SCAN+rVV10, PBEsol and the LDA: 7 values are off by a mean 27%, 31% and 21%, or with signs −23%, −31% and −19% (mark 20%). That misses.", "1/ε of rutile, titanates and BaZrO₃ under 50 K, in r²SCAN+rVV10, PBEsol and the LDA: 6 values are off by a mean 32%, 49% and 31%, or with signs −27%, −49% and −2.7% (mark 20%). That misses.", "1/ε between undoped oxides or their axes, in r²SCAN+rVV10, PBEsol and the LDA: 20 changes are off by 23%, 24% and 26% of their mean size (mark 50%); the sign is right in 20, 20 and 20 of 20 (mark 80%). That passes. Scored again afterwards, with each polar cell's own permittivity: 20 changes are off by 24%, 26% and 26% of their mean size; the sign is right in 20, 19 and 20 of 20.", "1/ε with doping or alloying, in rutile, perovskites and MgO, where Al in rutile has only a sign, in r²SCAN+rVV10, PBEsol and the LDA: 7 changes are off by 132%, 122% and 136% of their mean size (mark 50%); the sign is right in 8, 5 and 7 of 10 (mark 80%). That misses. Scored again afterwards, with each polar cell's own permittivity: 7 changes are off by 62%, 72% and 63% of their mean size; the sign is right in 8, 6 and 7 of 10.", "SrTiO₃'s permittivity between ±1 MV/cm at room temperature, from a fit that is probably extrapolated, and which of two directions in rutile a field lowers more, in r²SCAN+rVV10, PBEsol and the LDA: 1 value is off by 39%, 54% and 17%, or with signs 39%, 54% and 17% (mark 30%); the sign is right in 1, 1 and 1 of 1 (mark 100%). That misses.", "Undoped oxides' soft modes at room temperature, in r²SCAN+rVV10, PBEsol and the LDA: 11 values are off by a mean 17%, 27% and 15%, or with signs −14%, −27% and −9% (mark 15%). That misses.", "Undoped oxides' lattice constants at room temperature, in r²SCAN+rVV10, PBEsol and the LDA: 12 values are off by a mean 0.2%, 0.3% and 1.2%, or with signs −0.2%, −0.3% and −1.2% (mark 0.5%). That passes.", "Undoped oxides' optical permittivity, which for the first method is PBEsol's on its structure, in r²SCAN+rVV10, PBEsol and the LDA: 7 values are off by a mean 15%, 16% and 15%, or with signs 15%, 16% and 15% (mark 10%). That misses.", "Undoped oxides' gaps, mostly optical ones, in HSE06, the dielectric-dependent hybrid, r²SCAN+rVV10, PBEsol and the LDA: 18 values are off by a mean 8%, 6%, 29%, 42% and 40%, or with signs −2.6%, 3.0%, −29%, −42% and −40% (mark 10%); 11 changes are off by 38%, 20%, 38%, 48% and 43% of their mean size (mark 50%); the sign is right in 10, 11, 10, 9 and 10 of 11 (mark 80%). That passes.", "Undoped rutile TiO₂ is much too soft here. Its permittivity in r²SCAN+rVV10 is about 270 along a and 440 along c, against a measured 90 and 167 at room temperature, and 115 and 251 at 4 K (Samara and Peercy). So it probably turns polar too readily with strain or dopants. In PBEsol even the stress-free crystal distorts, by its vibration at (½, ½, ¼), which the real one doesn't.", "A ferroelectric cell's permittivity is that of one frozen domain. So a dopant or strain that makes it more polar can lower it here, and yet raise it at room temperature, by bringing the Curie point nearer. No such permittivity has a check against measurements.", "A finer k-mesh moved a soft mode's force constant by up to 0.1 eV/Å² in rutile, anatase and SrTiO₃, which is about 3% of a permittivity of 100, and 30% of one of 1,000. Equivalent axes can differ by as much. Four cases were repeated whole on finer meshes, which moved their gaps by under 1%.", "In the first 63 repeats in Quantum ESPRESSO, with other potentials, PBEsol's 1/ε differed by a median 3%. Soft crystals differed more: KTaO₃'s permittivity was about 330 here and 2,500 there, and BaO's 109 and 75.", "A doped cell is one arrangement, and not an average over them. So the arrangement, and the cell's shape, can decide the sign of a change, and of a trend with the share.", "The learned potential slightly favours polar forms. Of the first 135 cells that were searched again from another seed, two ended lower, by 1 and 4 meV per formula unit. "], "doubts": ["Some of these results are doubtful; see the notes after them."], "static_permittivity_along_a_b_c": {"r²SCAN+rVV10": [146, 147, 314], "PBEsol": [161, 166, 379], "LDA": [290, 358, 380]}, "mean_static_permittivity": {"r²SCAN+rVV10": 203, "PBEsol": 235, "LDA": 343}, "principal_static_permittivities": {"r²SCAN+rVV10": [78.3, 208, 321], "PBEsol": [60.6, 253, 392], "LDA": [185, 376, 467]}, "optical_permittivity_along_a_b_c": {"PBEsol on the r²SCAN+rVV10 structure": [7.41, 7.44, 8.51], "PBEsol": [7.24, 7.26, 8.4], "LDA": [8.01, 8.06, 8.96]}, "along c (the most polarisable axis in PBEsol)": {"static_permittivity's_numerical_range": {"r²SCAN+rVV10": [278, 366], "PBEsol": [323, 467], "LDA": [330, 455]}, "permittivity_between_fields_of_±1_MV_per_cm": {"r²SCAN+rVV10": 276, "PBEsol": 333, "LDA": 256}, "polarisation_gained_in_each_field_uC_per_cm2": {"r²SCAN+rVV10": [28.01, 20.73], "PBEsol": [37.45, 21.28], "LDA": [24.03, 21.18]}, "energy_stored_in_each_field_J_per_cm3": {"r²SCAN+rVV10": [13.8, 9.3], "PBEsol": [12.45, 9.25], "LDA": [9.49, 8.87]}}, "soft_mode_along_a_b_c_per_cm": {"r²SCAN+rVV10": [75, 75, 52], "PBEsol": [65, 65, 46], "LDA": [32, 32, 51]}, "its_share_of_the_ions'_permittivity": {"r²SCAN+rVV10": [0.16, 0.12, 0.39], "PBEsol": [0.44, 0.36, 0.49], "LDA": [0.44, 0.56, 0.52]}, "the_cell's_lowest_and_highest_optical_vibration_per_cm": {"PBEsol": [38, 830]}, "gap_eV": {"r²SCAN+rVV10": 0.95, "PBEsol": 0.89, "LDA": 0.57, "HSE06": 1.69, "dielectric-dependent hybrid": 1.64}, "dielectric-dependent_hybrid's_share_of_exact_exchange": 0.128, "space_group": {"r²SCAN+rVV10": "P1, whose arrangement is itself polar", "PBEsol": "P1, whose arrangement is itself polar", "LDA": "P1, whose arrangement is itself polar"}, "a_b_c_A": {"r²SCAN+rVV10": [4.651, 4.656, 3.02], "PBEsol": [4.665, 4.668, 3.011], "LDA": [4.612, 4.62, 2.986]}, "angles_deg": {"r²SCAN+rVV10": [90.2, 90.0, 91.0], "PBEsol": [90.3, 89.9, 91.2], "LDA": [90.1, 90.0, 90.7]}, "volume_per_formula_unit_A3": {"r²SCAN+rVV10": 32.7, "PBEsol": 32.78, "LDA": 31.81}, "mean_polar_shift_of_Ti_along_a_b_c_A": {"r²SCAN+rVV10": [-0.014, 0.023, -0.002], "PBEsol": [-0.017, 0.026, -0.012], "LDA": [0.024, -0.018, -0.002]}, "polarisation_of_the_ions'_shifts_by_formal_charges_uC_per_cm2": {"r²SCAN+rVV10": 6.5, "PBEsol": 7.0, "LDA": 4.6}, "what_explains_them_in_r²SCAN+rVV10": {"by_element": {"Ti": {"mean_bond_A": 1.955, "shortest_bond_A": 1.836, "coordination": 5.7, "largest_shift_A": 0.22, "mean_PBEsol_born_charge_along_a_b_c_e": [6.04, 6.09, 7.12]}, "Ta": {"mean_bond_A": 1.982, "shortest_bond_A": 1.925, "coordination": 5.9, "largest_shift_A": 0.09, "mean_PBEsol_born_charge_along_a_b_c_e": [7.43, 7.22, 8.77]}, "Pb": {"mean_bond_A": 2.312, "shortest_bond_A": 2.273, "coordination": 6.0, "largest_shift_A": 0.17, "mean_PBEsol_born_charge_along_a_b_c_e": [3.44, 3.43, 4.62]}, "O": {"largest_shift_A": 0.46, "mean_PBEsol_born_charge_along_a_b_c_e": [-3.02, -3.03, -3.58]}}, "framework's_bonds": {"ideal": 96, "lost": 0, "new": 0}, "valence_edge": {"over_the_mean_potential_at_the_oxygen_cores_eV": 124.08, "elements'_shares": {"O": 0.43, "Pb": 0.34, "Ti": 0.21}}, "conduction_edge": {"over_the_mean_potential_at_the_oxygen_cores_eV": 125.03, "elements'_shares": {"Ti": 0.92, "O": 0.06}}}, "changes": {"from": "rutile TiO₂, stress-free", "1000 over the mean static permittivity": {"r²SCAN+rVV10": 1.8, "PBEsol": 2.2, "LDA": -1.2, "methods_agree_on_the_sign": "no"}, "the permittivity between fields of ±1 MV/cm along the most polarisable axis": {"r²SCAN+rVV10": -28.0, "PBEsol": -82.0, "LDA": -16.0, "methods_agree_on_the_sign": "yes"}, "the gap, in eV": {"r²SCAN+rVV10": -1.26, "PBEsol": -0.98, "LDA": -1.27, "HSE06": -1.71, "dielectric-dependent hybrid": -1.36, "methods_agree_on_the_sign": "yes"}}, "r²SCAN+rVV10_structure": {"cell_A": [[4.612, 4.606, 6.036], [4.609, 4.623, -6.046], [-4.694, 4.705, -6.049]], "fractional_positions": {"Ti": "0.1261 0.3796 0.9851; 0.0068 0.9922 0.0116; 0.3651 0.1329 0.9903; 0.1319 0.8618 0.5189; 0.9964 0.5028 0.4974; 0.3825 0.6223 0.5145; 0.6334 0.3728 0.5101; 0.4944 0.0035 0.4710; 0.8777 0.1138 0.5188; 0.2573 0.7465 0.0117; 0.6170 0.8785 0.9999; 0.5036 0.5042 0.0129; 0.7480 0.7506 0.4918", "Ta": "0.2586 0.2394 0.5081; 0.7566 0.2459 0.0098", "Pb": "0.8815 0.6430 0.9915", "O": "0.0970 0.0923 0.5075; 0.2277 0.2710 0.7041; 0.4733 0.0228 0.6982; 0.0362 0.4552 0.3369; 0.1423 0.5786 0.9974; 0.2743 0.2231 0.3047; 0.1533 0.1475 0.9984; 0.3540 0.3443 0.9975; 0.5927 0.1044 0.9997; 0.0197 0.9625 0.8081; 0.2779 0.7263 0.7986; 0.1564 0.6481 0.5061; 0.3412 0.8494 0.4898; 0.5339 0.4805 0.8021; 0.2112 0.7709 0.1903; 0.4025 0.4016 0.5031; 0.5896 0.6004 0.4894; 0.7711 0.2323 0.7960; 0.4775 0.5259 0.1996; 0.6497 0.1528 0.4948; 0.8508 0.3381 0.5100; 0.7270 0.2863 0.1935; 0.9764 0.0284 0.2006; 0.6966 0.7925 0.6509; 0.9667 0.5307 0.6896; 0.5211 0.9790 0.2891; 0.3960 0.9043 0.0004; 0.7790 0.7173 0.3058; 0.6219 0.6683 0.0001; 0.8263 0.8953 0.0007; 0.9201 0.3766 0.9976; 0.8997 0.9040 0.4961"}}, "notes_on_the_results": {"doubts": ["In PBEsol a field of 1 MV/cm seems to switch the cell to another polarisation or form, which may even lie slightly lower, so the permittivity between the fields includes that jump, and may not be reversible.", "In r²SCAN+rVV10, PBEsol and the LDA the cell is polar, so its permittivity may be a frozen ferroelectric's, and far from that at room temperature.", "In r²SCAN+rVV10, PBEsol and the LDA the gap is under 1 eV, where a functional's error in it weighs heavily on the permittivity."]}, "run_times": ["a search with the learned potential PET-MAD, 3 runs (48 atoms): 205 to 503 s each on 16 vCPUs (AMD EPYC, Intel Xeon).", "a search with the learned potential PET-MAD, 3 runs (48 atoms): 295 to 418 s each on 32 vCPUs (AMD EPYC, Intel Xeon).", "PBEsol relaxation in VASP, 26 runs (48 atoms): 182 to 1,388 s each on 32 vCPUs (AMD EPYC, Intel Xeon).", "PBEsol forces on displaced atoms in VASP, 35 runs (48 atoms): 1,999 to 6,496 s each on 32 vCPUs (AMD EPYC, Intel Xeon).", "r²SCAN+rVV10 relaxation in VASP, 5 runs (48 atoms): 640 to 2,324 s each on 32 vCPUs (AMD EPYC, Intel Xeon).", "PBEsol permittivity and Born charges by perturbation theory in VASP, 3 runs (48 atoms): 2,391 to 5,842 s each on 32 vCPUs (AMD EPYC).", "r²SCAN+rVV10 forces on displaced atoms in VASP, 21 runs (48 atoms): 819 to 3,437 s each on 32 vCPUs (AMD EPYC, Intel Xeon).", "r²SCAN+rVV10 relaxation under constant forces in VASP, 7 runs (48 atoms): 2,101 to 4,076 s each on 32 vCPUs (AMD EPYC, Intel Xeon).", "r²SCAN+rVV10 levels on a fine mesh in VASP (48 atoms): 2,753 s on 32 vCPUs (Intel Xeon).", "PBEsol relaxation under constant forces in VASP, 8 runs (48 atoms): 635 to 1,711 s each on 32 vCPUs (AMD EPYC, Intel Xeon).", "PBEsol levels on a fine mesh in VASP, 4 runs (48 atoms): 716 to 987 s each on 32 vCPUs (AMD EPYC, Intel Xeon).", "LDA relaxation in VASP, 6 runs (48 atoms): 320 to 1,307 s each on 32 vCPUs (AMD EPYC, Intel Xeon).", "LDA forces on displaced atoms in VASP, 15 runs (48 atoms): 404 to 3,464 s each on 32 vCPUs (AMD EPYC, Intel Xeon).", "LDA permittivity and Born charges by perturbation theory in VASP (48 atoms): 4,103 s on 32 vCPUs (Intel Xeon).", "LDA relaxation under constant forces in VASP, 7 runs (48 atoms): 550 to 1,481 s each on 32 vCPUs (AMD EPYC, Intel Xeon).", "LDA levels on a fine mesh in VASP (48 atoms): 794 s on 32 vCPUs (Intel Xeon).", "HSE06 single point in VASP, 3 runs (48 atoms): 3,164 to 10,021 s each on 32 vCPUs (AMD EPYC, Intel Xeon).", "dielectric-dependent hybrid single point in VASP (48 atoms): 2,656 s on 32 vCPUs (Intel Xeon)."]}